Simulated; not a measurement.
{"formula": "SrBi2Se4", "space_group": "Cmcm", "property": "orbital make-up of the electronic states", "method": {"name": "r²SCAN+rVV10, with Löwdin's projections of the states", "program": "our DFT code", "known_error": "In our tests on 61 crystals, our DFT code and VASP agreed within 0.05 eV on a centre and 1 point on a share nine times in ten, but another choice of orbitals often changes a share by 10 to 60% of itself, and typically moves a centre by 0.1 eV, or by 0.3 for an early metal's d and 0.7 for a metal's p."}, "notes": ["Our DFT code projects the states on free atoms' orbitals, made orthogonal by Löwdin's method, and our own script averages over energy, so counts and shares are approximate.", "A shell's centre is the mean energy of the middle 80% of its filled states, over all its element's atoms, and its marks are the means around their 10% and 90% points. Its count includes its share of the bonds, so a formally empty shell has one too.", "Energies are from the valence-band top, and states are counted down to −17 eV. A shell may have gaps between its marks, so its centre is a mean and needn't be a level. Weight in a distant band can pull a mark far out, and the centre too.", "The shares of the highest filled and the lowest empty state are means over any states that are degenerate with them. Those within 0.3 eV can differ, since a flatter band nearby can outweigh that state.", "The rest of the states lies in shells that aren't named, such as most elements' outer s, or in no orbital, as between the atoms. Most metals' empty p shells aren't projected on, so their neighbours' counts and shares take in part of that weight.", "The empty d shell of Sr is projected on for the shares, and not for the counts.", "The d shell of Sr is wide enough to take in part of the neighbours' states, so its weight in the filled states can be too high.", "These states are calculated without spin–orbit coupling, which would split Bi 6p and Se 4p, and could mix or swap the make-up of the band edges.", "The remaining notes are on the crystal's structure and ground state.", "The ground state's two gaps alone don't show whether spin–orbit coupling has inverted the bands.", "Without spin–orbit coupling, the gap in r²SCAN+rVV10 of a compound of Pb, Bi or Po can be far wider than the real one, as it is in PbTe and Bi₂Te₃.", "With spin–orbit coupling a gap in r²SCAN+rVV10 is usually too narrow, unless the bands are inverted, so it needn't be nearer the real one than the gap without."], "structure": {"cell": {"a": 4.18, "b": 13.761, "c": 14.245}, "sites": [["Sr", "4c", 0, 0.1133, 0.25], ["Bi", "8f", 0, 0.3656, 0.0713], ["Se", "4a", 0, 0, 0], ["Se", "4c", 0, 0.4545, 0.25], ["Se", "8f", 0, 0.2732, 0.6183]], "relaxed_in": "r²SCAN+rVV10", "starting_structure": "a calculated one from the Alexandria database"}, "values": {"filled_shells": {"Bi 6s": {"electrons_per_atom": 2.0, "centre_eV": -10.18, "lower_mark_eV": -13.4, "upper_mark_eV": -3.4}, "Bi 6p": {"electrons_per_atom": 2.3, "centre_eV": null, "lower_mark_eV": null, "upper_mark_eV": -2.0}, "Se 4p": {"electrons_per_atom": 4.8, "centre_eV": -1.92, "lower_mark_eV": -4.2, "upper_mark_eV": -0.5}}, "shares_within_0.3_eV_of_the_valence_band_top_percent": {"Se 4p": 82, "Bi 6s": 12, "Sr 4d": 2, "Bi 6p": 2, "the rest": 2}, "shares_within_0.3_eV_of_the_conduction_band_bottom_percent": {"Bi 6p": 65, "Se 4p": 15, "Sr 4d": 3, "Bi 6s": 1, "the rest": 16}, "shares_of_the_highest_filled_state_percent": {"Se 4p": 85, "Bi 6s": 13, "Bi 6p": 1, "the rest": 1}, "shares_of_the_lowest_empty_state_percent": {"Bi 6p": 74, "Se 4p": 7, "Bi 6s": 1, "the rest": 18}}, "ground_state": {"method": "r²SCAN+rVV10", "program": "our DFT code", "energy_above_hull_meV_per_atom": 34, "magnetic_order": "none"}, "notes_on_the_results": {"notes": ["Part of Bi 6p lies far down, among the s bands, which pull its lower mark down to −11.1 eV, and can pull its centre too, which comes out at −3.97 eV, so neither is given as a value."]}, "run_times": {"this_property": ["Our DFT code, r²SCAN+rVV10 single point with density of states, 2 runs (14 atoms, 192 k-points, 784-point k-mesh for the density of states): 53 to 58 s each on 16 vCPUs (AMD EPYC).", "Of these, the runs added for the analysis of the shells (methods run: r²SCAN+rVV10) used 14 vCPU-minutes.", "Of these, the runs added for the analysis of the band edges (methods run: r²SCAN+rVV10) used 15 vCPU-minutes.", "A calculation may also rest on runs that weren't added for it."]}}